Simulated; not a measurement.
{"formula": "NbPtGe", "space_group": "Pnma", "property": "surface energy and work function", "of": {"face": "(0 0 1)", "termination": "Nb, with Ge at 0.28 Å beneath it as cut"}, "method": {"name": "r²SCAN on a slab", "program": "dft", "known_error": "In our r²SCAN tests, work functions were 0.2 eV too low on average and up to 0.7 (37 faces of 16 crystals), and five elements' mean surface energies within 21% of measurement; compounds' are untested."}, "notes": ["The surface stress is rough: in our test on one face of a metal, it went from 0.8 to 1.9 N/m with the mesh and the thickness.", "The cut breaks 23.6 Nb–Pt (3.06 to 3.15 Å), 15.7 Nb–Ge (2.85 Å), 7.9 Nb–Nb (3.51 Å) and 7.9 Pt–Ge (2.44 Å) bonds per nm², for the two new faces together.", "The slab is bare and stoichiometric. A learned potential (PET-OMat) chose its cut and starting positions, from which r²SCAN relaxed it. A reconstruction may have been missed, and no other thickness was tried.", "The values leave out spin–orbit coupling."], "structure": {"cell": {"a": 6.523, "b": 3.905, "c": 7.554}, "sites": [["Nb", "4c", 0.0271, 0.25, 0.1641], ["Pt", "4c", 0.1543, 0.25, 0.5657], ["Ge", "4c", 0.268, 0.25, 0.8735]], "relaxed_in": "r²SCAN", "starting_structure": "a calculated one from the Materials Project", "slab": {"atoms": 24, "thickness_A": 15.1, "surface_cell": {"a": 3.9, "b": 6.52, "gamma": 90.0}}}, "values": {"surface_energy_J_per_m2": 1.87, "work_function_eV": 4.53, "tensile_surface_stress_averaged_over_directions_N_per_m": 4.0, "outer_atoms_move_out_from_slab_middle_A": {"Nb": -0.27}}, "ground_state": {"method": "r²SCAN", "program": "dft", "energy_above_hull_meV_per_atom": 0, "magnetic_order": "none"}, "run_times": {"this_property": ["The learned potential PET-OMat, first guess at the structure, which DFT may not use (12 atoms): 7 s on 4 vCPUs (AMD EPYC).", "The learned potential PET-OMat, screening and relaxations of candidate slabs, 3 runs (at most 112 atoms): from 53 s (1 face) to 2.8 min (13 faces) on 16 vCPUs (AMD EPYC), summing to 5.2 min.", "r²SCAN relaxation in a fixed cell (60 atoms, 20 k-points, cell with vacuum, 10 steps): 7 s on one H100 GPU.", "r²SCAN single point (60 atoms, 48 k-points, cell with vacuum): 68 s on 16 vCPUs (AMD EPYC).", "r²SCAN single point (12 atoms, 1,248 k-points): 2.7 min on 4 vCPUs (Intel Xeon Platinum 8175M).", "r²SCAN relaxation in a fixed cell, 2 runs (24 atoms, cell with vacuum, 7 steps): 40 s (50 k-points) and 52 s (60 k-points) on 16 vCPUs (AMD EPYC).", "r²SCAN single point, 4 runs: from 15 s (12 atoms, 1,120 k-points) to 46 s (24 atoms, 126 k-points, cell with vacuum) on 16 vCPUs (AMD EPYC), summing to 1.9 min.", "Together these used 2.8 vCPU-hours and 7 s of an H100.", "These runs were for 3 cuts of its faces together."]}}